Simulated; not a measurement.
{"formula": "Ba", "space_group": "Fddd", "property": "Bader charges", "method": {"name": "r²SCAN, with Bader's analysis of the density", "program": "our DFT code", "known_error": "In our tests on over 100 crystals, our DFT code's and VASP's mean charges of an element differed by 0.01 e in the median, and by about 0.3 e at most, in perchlorates, where our DFT code's match a calculation with all the electrons."}, "notes": ["A Bader charge is not an oxidation state: in a salt it's usually smaller, and in an alloy it also counts how the atoms share the space.", "Our own script averages the atoms' charges, and gives any maximum of the density on a bond between two like atoms of a non-metal or metalloid to those atoms.", "Electrons between the atoms, as in an electride, count as an atom's unless the density has a maximum there."], "caution": "The crystal's structure or ground state is in some doubt; see the notes after the results.", "values": {"mean_charges_e": {"Ba": 0.0}, "mean_basin_volumes_Å3": {"Ba": 65.7}}, "structure": {"origin_choice": 2, "cell": {"a": 4.316, "b": 8.152, "c": 14.95}, "sites": [["Ba", "8a", 0.125, 0.125, 0.125]], "relaxed_in": "r²SCAN", "starting_structure": "a calculated one from the Alexandria database"}, "ground_state": {"method": "r²SCAN", "program": "our DFT code", "energy_above_hull_meV_per_atom": 42, "magnetic_order": "none"}, "notes_on_the_results": {"notes": ["The remaining notes are on the crystal's structure and ground state.", "Another structure of this formula, one from the Materials Project in space group Im-3m, lies 42 meV per atom below the crystal."]}, "run_times": {"this_property": ["Our DFT code, r²SCAN single point with Bader charges (2 atoms, 1,875 k-points): 8 s on 4 vCPUs (AMD EPYC)."]}}